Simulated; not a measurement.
{"formula": "Li7Sn2", "space_group": "Cmmm", "property": "plasma frequency and Fermi velocity", "method": {"name": "r²SCAN", "program": "The DFT code and BoltzTraP2 26.3.1", "known_error": "In our tests on 28 metals, its plasma frequencies missed the measured ones by 13% in the median and were mostly too high, most of all in the magnets Fe and FeSn, at 1.7 and 2.6 times the measured."}, "notes": ["BoltzTraP2 interpolated the bands from 312 irreducible k-points. The sums over the Fermi surface are at 300 K, without spin–orbit coupling. The plasma frequency is Drude's, unscreened. All electrons are taken to have one mean free path λ, which isn't calculated. Correlations that make electrons heavier are left out."], "values": {"plasma_frequency_eV": 2.49, "rms_fermi_velocity_1e5_m_per_s": 5.43, "resistivity_times_mean_free_path_1e-16_ohm_m2": 48.7, "lowest_plasma_frequency_eV": 1.21, "highest_plasma_frequency_eV": 3.49, "resistivity_times_mean_free_path_along_best_axis_1e-16_ohm_m2": 28.5, "resistivity_times_mean_free_path_along_worst_axis_1e-16_ohm_m2": 129}, "structure": {"cell": {"a": 9.786, "b": 13.825, "c": 4.713}, "sites": [["Li", "2a", 0, 0, 0], ["Li", "2c", 0.5, 0, 0.5], ["Li", "4g", 0.3443, 0, 0], ["Li", "4j", 0, 0.1737, 0.5], ["Li", "8p", 0.186, 0.1582, 0], ["Li", "8q", 0.1576, 0.3399, 0.5], ["Sn", "4h", 0.1617, 0, 0.5], ["Sn", "4i", 0, 0.3186, 0]], "relaxed_in": "r²SCAN", "starting_structure": "a measured one from the Crystallography Open Database"}, "ground_state": {"method": "r²SCAN", "program": "dft", "energy_above_hull_meV_per_atom": 3, "magnetic_order": "none"}, "notes_on_the_results": {"notes": ["The plasma frequency is 3.49 eV along c, 2.22 along a and 1.21 along b, with a root mean square of 2.49. On their own k-mesh, these sums have 0.14 states per eV and atom at the Fermi level.", "The resistivity times λ is 28.5 × 10⁻¹⁶ Ω m² along c, 53.4 along a and 129 along b, with a harmonic mean of 48.7."]}, "run_times": {"this_property": ["r²SCAN single point with band energies, 5 runs (18 atoms, 144 k-points): from 7 s (bands at 48 k-points) to 25 s (bands at 320 k-points) on 16 vCPUs (AMD EPYC), summing to 88 s.", "BoltzTraP2, band interpolation and Boltzmann transport, 3 runs (18 atoms): from 3 s (6 bands, 48 irreducible k-points) to 5 s (7 bands, 312 irreducible k-points) on 4 vCPUs (AMD EPYC), summing to 13 s.", "Together these used 24 vCPU-minutes."]}}